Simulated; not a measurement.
{"material": "amorphous SiO₂/largely crystalline HfO₂ with an oxide layer of 50% Be and 50% P", "family": "dipole layers between amorphous silica and largely crystalline hafnia", "design": {"dopant": "Be", "codopant": "P", "share": 50}, "added_cations_1e14_per_cm2": {"Be": 3.63, "P": 3.63}, "method": "Learned potentials made this structure. NEP89 quenched the two films, and PET-MAD relaxed them, and then, with every mass set to 25 u, melted the middle of the stack at 5000 K, held it at 3200 K for 4.5 ps, cooled it to 1400 K in 9 ps and then to 100 K, and relaxed it. r²SCAN at 500 eV (PAW, Γ point, dipole correction) then relaxed it for up to 12 steps, towards 0.12 eV/Å. Atoms tagged 0 stayed where the potentials put them, and those tagged 2 moved as one body. The undoped stacks' and crystalline oxides' values were calculated beforehand in the DFT code, with the same PAW files. A threshold shift is the vacuum step of a blank, which is the same stack with a layer of HfO₂, less this stack's. In trials with P alone, no chain of bonds joined the silica to the hafnia in 3 of 16 cells. The shift of such a cell is that of two separate faces with the oxide between them, and not of a bonded gate stack.", "check_against_measurements": "This method missed its check: for six elements, differences between mean shifts were 0.32 V off, where 0.25 was allowed and predicting no change gives 0.44. That supports a large change's direction, and not its size. The other quantities are unchecked. No measured shift was compared for Be. No measured shift was compared for P.", "limits": "There is no silicon channel, gate metal or fixed charge, and the layer was put at the interface by hand. The potentials have no explicit long-range electrostatics. PET-MAD's energies favour large dipoles more than r²SCAN's do, so it probably exaggerates differences between layers. The slab's free faces can set its gap. The melt's height is fixed by an assumed volume for each oxide, which the added thickness mostly repeats.", "note": "This is one small glass. Its step scatters from glass to glass by 0.6 to 1.2 V, depending on the layer, so only the mean of many is a prediction. A state's shares are as the DFT code divides it among the atoms, and another division would give other shares.", "zero_of_the_shifts": "The blank only adds HfO₂ to HfO₂, which should shift nothing, yet its vacuum step lies 0.26 ± 0.05 V from that of the stack with no layer, for an unknown cause. So the zero of these shifts is unsure by about that much, and those from the blank were mostly more negative than the measured ones. This layer's mean shift is negative from the blank and positive from the stack with no layer, so the calculation doesn't show which way it moves a threshold.", "threshold_shift_of_all_cells_V": {"mean": -0.254, "standard_error": 0.106, "cells": 126, "mean_from_the_stack_with_no_layer": 0.026}, "r2SCAN": {"vacuum_step_hafnia_less_silica_eV": 1.289, "slab_gap_eV": 2.099, "highest_filled_state_shares": {"O": 0.94, "Si": 0.0, "Hf": 0.05, "P": 0.0, "Be": 0.01}, "lowest_empty_state_shares": {"O": 0.6, "Si": 0.4, "Hf": 0.0, "P": 0.0, "Be": 0.0}, "threshold_shift_V": -2.991, "largest_force_left_eV_per_angstrom": 0.109, "dopants": {"Be": {"effective_coordination_number": 3.12, "oxygen_bond_angstrom": 1.562, "share_of_its_oxygens_on_Si": 0.33, "share_of_its_oxygens_on_Hf": 0.67}, "P": {"effective_coordination_number": 3.96, "oxygen_bond_angstrom": 1.54, "share_of_its_oxygens_on_Si": 0.12, "share_of_its_oxygens_on_Hf": 0.81}}, "Si_O_Si_bridges": 43, "oxygens_on_one_Si": 9, "O_O_bonds": 0}, "structure_from_the_learned_potentials": {"cell_angstrom": [10.5, 10.5, 29.0], "elements": "O O O O O Si Si Si Si O Si Si O O O O O O O O Si Si O O Si Si O O O O Si O O Si Si O O Si O O Si Si Si Si O Si O O O O O O Si Si O O O Si O O O O O Si O O O O O Si O O Hf O Hf Hf Hf Hf O O O O O O O O O O O Hf O O O O O O O O O O O O O O Hf Hf Hf O O O O O Hf Hf Hf O O O O O Hf Hf Hf Hf Hf Hf O Hf O Hf Hf O O O O O Hf Hf O O Hf O O O O O O P Be O P Be Be Be P O O O O O P O O O O O", "tags": "0110100111100100111001010110001111000011111110111000011100000000001110012211112111212112212221211212122112122121212112121221222211221111212221121111111111111111111111", "positions_angstrom": [[1.5, 6.109, 8.609], [10.008, 1.262, 11.821], [3.222, 9.731, 13.637], [9.453, 1.032, 5.282], [9.737, 7.057, 12.85], [4.208, 8.184, 6.287], [9.647, 2.476, 6.077], [9.027, 7.488, 11.499], [1.956, 8.842, 13.226], [3.545, 9.226, 10.252], [8.791, 3.806, 8.819], [3.072, 6.487, 8.476], [7.533, 4.379, 7.978], [8.72, 3.15, 10.251], [8.498, 3.562, 5.663], [2.8, 2.696, 7.601], [2.206, 1.543, 9.856], [0.755, 3.433, 10.786], [5.119, 7.805, 11.791], [9.347, 2.106, 7.64], [7.524, 4.675, 6.392], [9.883, 2.928, 11.473], [7.769, 8.031, 7.721], [3.466, 3.592, 11.051], [6.704, 9.218, 7.751], [10.461, 6.38, 8.801], [7.552, 6.786, 11.303], [3.265, 4.152, 5.517], [8.193, 6.123, 6.007], [9.105, 8.671, 5.481], [2.167, 2.624, 11.082], [7.535, 0.966, 11.898], [8.792, 9.122, 11.473], [5.984, 1.171, 12.399], [9.963, 10.041, 5.793], [0.976, 9.902, 5.274], [5.645, 8.907, 6.566], [2.952, 1.328, 8.466], [5.582, 2.746, 12.398], [1.955, 1.814, 12.436], [6.189, 6.663, 12.187], [3.653, 7.829, 11.083], [8.796, 0.205, 11.311], [4.517, 3.938, 12.263], [9.946, 4.827, 8.573], [2.338, 2.895, 6.044], [5.723, 0.571, 13.819], [3.6, 6.63, 9.99], [5.43, 5.248, 12.002], [3.351, 7.867, 7.64], [0.69, 3.065, 5.912], [9.98, 10.101, 7.416], [4.397, 5.188, 6.155], [4.812, 10.159, 9.872], [5.964, 9.22, 9.199], [6.655, 6.9, 13.716], [5.934, 4.643, 5.952], [2.359, 10.478, 5.889], [3.961, 5.355, 7.723], [3.424, 9.337, 5.467], [2.252, 0.192, 7.521], [2.692, 1.472, 5.294], [4.458, 0.77, 8.729], [8.807, 7.499, 6.614], [10.143, 7.243, 7.477], [4.354, 6.725, 5.54], [9.882, 7.012, 10.152], [9.095, 0.512, 9.743], [5.182, 0.454, 11.193], [9.003, 0.622, 8.197], [7.481, 0.161, 7.767], [2.472, 7.689, 12.164], [3.99, 4.977, 23.297], [5.14, 3.226, 23.722], [7.656, 8.507, 19.508], [4.524, 4.743, 19.699], [0.325, 10.066, 18.341], [2.904, 1.385, 19.674], [10.39, 3.236, 23.726], [1.422, 10.27, 20.032], [5.91, 8.291, 18.493], [1.389, 5.536, 14.06], [2.698, 3.234, 23.673], [6.215, 6.516, 16.092], [5.46, 4.978, 21.908], [3.522, 4.172, 13.537], [1.08, 6.667, 19.332], [5.459, 8.479, 21.906], [10.386, 10.235, 23.721], [10.251, 6.786, 14.784], [7.944, 10.234, 23.671], [7.986, 8.483, 21.714], [5.461, 1.481, 21.903], [0.382, 7.05, 16.885], [2.695, 10.231, 23.669], [9.763, 1.146, 19.104], [9.541, 3.603, 12.839], [2.739, 1.486, 21.714], [0.556, 4.764, 17.791], [2.737, 8.485, 21.709], [1.747, 1.445, 17.92], [5.137, 10.23, 23.718], [5.134, 6.728, 23.721], [9.4, 8.823, 18.786], [7.704, 4.996, 19.474], [1.325, 10.236, 22.196], [4.612, 9.93, 15.012], [7.988, 4.982, 21.716], [10.386, 6.732, 23.722], [3.683, 8.126, 15.779], [7.943, 6.736, 23.672], [3.865, 0.61, 16.312], [6.578, 3.23, 22.196], [7.868, 1.668, 19.473], [1.328, 3.236, 22.198], [3.31, 5.37, 18.246], [9.456, 5.042, 15.292], [7.99, 1.485, 21.715], [7.047, 10.34, 20.036], [7.947, 3.233, 23.673], [4.354, 8.529, 19.691], [3.988, 8.479, 23.294], [9.238, 8.483, 23.299], [0.326, 2.926, 18.565], [6.574, 6.73, 22.197], [9.241, 4.982, 23.3], [2.694, 6.735, 23.664], [3.993, 1.48, 23.297], [9.013, 3.479, 19.253], [10.126, 3.386, 14.762], [6.576, 10.231, 22.196], [0.209, 8.485, 21.909], [6.677, 3.266, 20.117], [1.458, 3.023, 20.131], [4.214, 10.456, 19.745], [5.996, 5.155, 18.429], [9.242, 1.485, 23.301], [4.339, 6.612, 16.93], [0.211, 1.488, 21.91], [2.739, 4.98, 21.712], [1.323, 6.734, 22.193], [3.208, 7.852, 18.236], [6.983, 6.738, 20.226], [0.209, 4.984, 21.907], [4.105, 2.886, 19.505], [3.88, 6.637, 20.295], [9.959, 2.511, 16.68], [6.932, 7.482, 15.155], [0.955, 0.695, 12.355], [8.434, 7.55, 15.343], [8.859, 1.383, 16.385], [2.48, 0.514, 16.848], [2.687, 6.587, 19.088], [2.152, 8.534, 15.945], [0.166, 6.201, 18.157], [1.312, 8.2, 14.607], [1.663, 9.69, 16.83], [8.633, 1.809, 14.918], [3.351, 5.329, 15.658], [0.842, 9.745, 12.522], [2.483, 4.631, 14.627], [7.685, 1.599, 17.375], [6.362, 8.874, 15.279], [1.7, 3.384, 15.102], [9.526, 0.05, 16.594], [9.178, 6.187, 18.619]]}, "structure_after_r2SCAN": {"cell_angstrom": [10.5, 10.5, 29.0], "elements": "O O O O O Si Si Si Si O Si Si O O O O O O O O Si Si O O Si Si O O O O Si O O Si Si O O Si O O Si Si Si Si O Si O O O O O O Si Si O O O Si O O O O O Si O O O O O Si O O Hf O Hf Hf Hf Hf O O O O O O O O O O O Hf O O O O O O O O O O O O O O Hf Hf Hf O O O O O Hf Hf Hf O O O O O Hf Hf Hf Hf Hf Hf O Hf O Hf Hf O O O O O Hf Hf O O Hf O O O O O O P Be O P Be Be Be P O O O O O P O O O O O", "tags": "0110100111100100111001010110001111000011111110111000011100000000001110012211112111212112212221211212122112122121212112121221222211221111212221121111111111111111111111", "positions_angstrom": [[1.5, 6.109, 8.609], [10.15, 1.22, 11.765], [3.419, 9.608, 13.674], [9.453, 1.032, 5.282], [9.892, 6.994, 12.854], [4.208, 8.184, 6.287], [9.647, 2.476, 6.077], [9.134, 7.474, 11.556], [2.114, 8.764, 13.306], [3.591, 9.25, 10.295], [8.774, 3.858, 8.88], [3.072, 6.487, 8.476], [7.533, 4.379, 7.978], [8.784, 3.168, 10.292], [8.498, 3.562, 5.663], [2.8, 2.696, 7.601], [2.252, 1.55, 9.873], [0.844, 3.436, 10.796], [5.216, 7.788, 11.722], [9.347, 2.106, 7.64], [7.524, 4.675, 6.392], [9.987, 2.902, 11.5], [7.769, 8.031, 7.721], [3.572, 3.579, 11.074], [6.704, 9.218, 7.751], [10.472, 6.402, 8.814], [7.658, 6.771, 11.335], [3.265, 4.152, 5.517], [8.193, 6.123, 6.007], [9.105, 8.671, 5.481], [2.255, 2.63, 11.111], [7.662, 0.975, 11.93], [8.926, 9.112, 11.528], [6.104, 1.158, 12.409], [9.963, 10.041, 5.793], [0.976, 9.902, 5.274], [5.645, 8.907, 6.566], [2.952, 1.328, 8.466], [5.709, 2.734, 12.389], [2.048, 1.808, 12.457], [6.284, 6.678, 12.212], [3.724, 7.827, 11.085], [8.897, 0.189, 11.333], [4.632, 3.919, 12.297], [9.921, 4.866, 8.583], [2.338, 2.895, 6.044], [5.843, 0.513, 13.803], [3.632, 6.649, 9.967], [5.528, 5.253, 12.059], [3.351, 7.867, 7.64], [0.69, 3.065, 5.912], [9.98, 10.101, 7.416], [4.397, 5.188, 6.155], [4.85, 10.176, 9.884], [5.961, 9.205, 9.184], [6.734, 7.044, 13.711], [5.934, 4.643, 5.952], [2.359, 10.478, 5.889], [3.961, 5.355, 7.723], [3.424, 9.337, 5.467], [2.252, 0.192, 7.521], [2.692, 1.472, 5.294], [4.458, 0.77, 8.729], [8.807, 7.499, 6.614], [10.143, 7.243, 7.477], [4.354, 6.725, 5.54], [9.94, 7.052, 10.159], [9.093, 0.481, 9.738], [5.327, 0.479, 11.154], [9.003, 0.622, 8.197], [7.481, 0.161, 7.767], [2.553, 7.65, 12.161], [4.169, 4.726, 23.237], [5.319, 2.975, 23.662], [7.713, 8.274, 19.415], [4.708, 4.492, 19.632], [0.458, 9.805, 18.29], [3.096, 1.156, 19.616], [10.569, 2.985, 23.666], [1.623, 9.961, 19.946], [5.847, 7.953, 18.481], [1.435, 5.28, 14.085], [2.877, 2.983, 23.613], [6.458, 6.461, 16.067], [5.64, 4.726, 21.848], [3.659, 4.08, 13.576], [1.236, 6.364, 19.328], [5.639, 8.228, 21.846], [10.566, 9.984, 23.661], [10.413, 6.67, 14.816], [8.124, 9.982, 23.611], [8.166, 8.232, 21.654], [5.64, 1.23, 21.843], [0.545, 6.847, 16.892], [2.874, 9.98, 23.608], [9.939, 0.892, 19.056], [9.675, 3.536, 12.883], [2.918, 1.235, 21.653], [0.756, 4.523, 17.727], [2.917, 8.234, 21.649], [1.886, 1.23, 17.899], [5.316, 9.979, 23.658], [5.314, 6.477, 23.661], [9.454, 8.601, 18.686], [7.888, 4.752, 19.434], [1.505, 9.985, 22.135], [4.797, 9.852, 15.071], [8.168, 4.731, 21.656], [10.565, 6.481, 23.662], [3.98, 8.055, 15.851], [8.123, 6.485, 23.612], [4.014, 0.519, 16.34], [6.758, 2.979, 22.136], [8.047, 1.426, 19.424], [1.508, 2.985, 22.138], [3.54, 5.172, 18.172], [9.572, 4.946, 15.335], [8.169, 1.234, 21.655], [7.204, 10.103, 19.954], [8.126, 2.982, 23.613], [4.264, 8.333, 19.752], [4.167, 8.228, 23.234], [9.417, 8.232, 23.239], [0.5, 2.693, 18.551], [6.754, 6.478, 22.137], [9.42, 4.731, 23.24], [2.873, 6.484, 23.604], [4.172, 1.228, 23.237], [9.201, 3.22, 19.272], [10.359, 3.342, 14.8], [6.756, 9.98, 22.136], [0.389, 8.234, 21.849], [6.835, 3.026, 20.04], [1.66, 2.788, 20.082], [4.444, 10.262, 19.744], [6.184, 4.961, 18.37], [9.421, 1.234, 23.24], [4.65, 6.556, 17.088], [0.39, 1.237, 21.85], [2.918, 4.728, 21.651], [1.503, 6.482, 22.133], [3.22, 7.648, 18.237], [7.177, 6.493, 20.161], [0.389, 4.733, 21.847], [4.278, 2.648, 19.376], [4.03, 6.371, 20.24], [10.162, 2.361, 16.642], [7.121, 7.49, 15.178], [1.073, 0.658, 12.421], [8.632, 7.517, 15.283], [9.083, 1.227, 16.308], [2.616, 0.341, 16.832], [2.836, 6.305, 19.036], [2.428, 8.336, 15.997], [0.34, 5.939, 18.129], [1.563, 7.992, 14.649], [1.846, 9.502, 16.797], [8.88, 1.693, 14.85], [3.48, 5.37, 15.629], [0.988, 9.723, 12.691], [2.648, 4.532, 14.707], [7.902, 1.402, 17.296], [6.606, 8.889, 15.413], [1.946, 3.252, 15.222], [9.759, -0.107, 16.49], [9.356, 5.914, 18.564]]}, "run_times": ["melt and quench of 2 cells with the learned potential PET-MAD, 64 runs (166 atoms): 2,256 to 5,092 s each on 4 vCPUs (AMD EPYC, Intel Xeon).", "r²SCAN relaxation, 126 runs (166 atoms): 120 to 810 s each on 16 vCPUs (AMD EPYC, Intel Xeon).", "HSE06 single point, 4 runs (166 atoms): 592 to 668 s each on 16 vCPUs (AMD EPYC, Intel Xeon)."]}